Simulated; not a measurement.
{"formula": "C16H32N4O8S2", "space_group": "P-1", "property": "orbital make-up of the electronic states", "method": {"name": "r²SCAN+rVV10, with Löwdin's projections of the states", "program": "our DFT code", "known_error": "In our tests on 61 crystals, our DFT code and VASP agreed within 0.05 eV on a centre and 1 point on a share nine times in ten, but another choice of orbitals often changes a share by 10 to 60% of itself, and typically moves a centre by 0.1 eV, or by 0.3 for an early metal's d and 0.7 for a metal's p."}, "notes": ["Our DFT code projects the states on free atoms' orbitals, made orthogonal by Löwdin's method, and our own script averages over energy, so counts and shares are approximate.", "A shell's centre is the mean energy of the middle 80% of its filled states, over all its element's atoms, and its marks are the means around their 10% and 90% points. Its count includes its share of the bonds, so a formally empty shell has one too.", "Energies are from the valence-band top, and states are counted down to −12 eV. A shell may have gaps between its marks, so its centre is a mean and needn't be a level. Weight in a distant band can pull a mark far out, and the centre too.", "The shares of the highest filled and the lowest empty state are means over any states that are degenerate with them. Those within 0.3 eV can differ, since a flatter band nearby can outweigh that state.", "The rest of the states lies in shells that aren't named, such as most elements' outer s, or in no orbital, as between the atoms.", "The remaining notes are on the crystal's structure and ground state.", "In a crystal of molecules, the gap in r²SCAN+rVV10 was typically 35 to 45% narrower than by G₀W₀ in our tests."], "caution": "Some of these results are doubtful; see the notes after them.", "values": {"filled_shells": {"C 2p": {"electrons_per_atom": 2.9, "centre_eV": -4.57, "lower_mark_eV": -9.0, "upper_mark_eV": -1.2}, "H 1s": {"electrons_per_atom": 0.6, "centre_eV": -5.56, "lower_mark_eV": -9.9, "upper_mark_eV": -2.4}, "O 2p": {"electrons_per_atom": 4.9, "centre_eV": -3.03, "lower_mark_eV": -6.8, "upper_mark_eV": -0.8}, "N 2p": {"electrons_per_atom": 4.1, "centre_eV": -5.42, "lower_mark_eV": -8.9, "upper_mark_eV": -0.2}, "S 3p": {"electrons_per_atom": 1.5, "centre_eV": -6.62, "lower_mark_eV": -10.4, "upper_mark_eV": -4.3}}, "shares_within_0.3_eV_of_the_valence_band_top_percent": {"N 2p": 42, "C 2p": 37, "O 2p": 13, "H 1s": 3, "the rest": 5}, "shares_within_0.3_eV_of_the_conduction_band_bottom_percent": {"C 2p": 91, "O 2p": 3, "S 3p": 1, "H 1s": 1, "the rest": 4}, "shares_of_the_highest_filled_state_percent": {"C 2p": 79, "O 2p": 13, "N 2p": 6, "H 1s": 1, "the rest": 1}, "shares_of_the_lowest_empty_state_percent": {"C 2p": 90, "O 2p": 3, "S 3p": 1, "H 1s": 1, "the rest": 4}}, "structure": {"cell": {"a": 7.939, "b": 8.086, "c": 9.436, "alpha": 72.05, "beta": 66.9, "gamma": 79.52}, "sites": [["C", "2i", 0.0388, 0.418, 0.4826], ["C", "2i", 0.0359, 0.7374, 0.406], ["C", "2i", 0.1819, 0.733, 0.2674], ["C", "2i", 0.1879, 0.42, 0.3352], ["C", "2i", 0.2227, 0.5024, 0.7863], ["C", "2i", 0.2582, 0.5734, 0.2308], ["C", "2i", 0.2792, 0.3119, 0.7848], ["C", "2i", 0.3275, 0.6268, 0.6298], ["H", "2i", 0.021, 0.1381, 0.5695], ["H", "2i", 0.035, 0.2137, 0.9527], ["H", "2i", 0.0752, 0.5262, 0.8083], ["H", "2i", 0.1167, 0.8231, 0.6376], ["H", "2i", 0.1951, 0.1966, 0.0255], ["H", "2i", 0.2371, 0.8538, 0.1849], ["H", "2i", 0.2147, 0.9866, 0.9105], ["H", "2i", 0.2445, 0.5275, 0.8853], ["H", "2i", 0.2648, 0.2882, 0.682], ["H", "2i", 0.2529, 0.841, 0.729], ["H", "2i", 0.3234, 0.8999, 0.5275], ["H", "2i", 0.3172, 0.5963, 0.5286], ["H", "2i", 0.3568, 0.8202, 0.9017], ["H", "2i", 0.3711, 0.5709, 0.1197], ["H", "2i", 0.4243, 0.2831, 0.7707], ["H", "2i", 0.4723, 0.6214, 0.6125], ["O", "2i", 0.132, 0.1348, 0.2918], ["O", "2i", 0.2347, 0.8626, 0.8991], ["O", "2i", 0.3752, 0.1235, 0.3922], ["O", "2i", 0.4138, 0.2736, 0.1149], ["N", "2i", 0.1726, 0.1882, 0.9291], ["N", "2i", 0.2522, 0.8091, 0.6279], ["S", "2i", 0.2854, 0.2223, 0.2795]], "relaxed_in": "r²SCAN+rVV10", "starting_structure": "a measured one from the Crystallography Open Database"}, "ground_state": {"method": "r²SCAN+rVV10", "program": "our DFT code", "energy_above_hull_meV_per_atom": 125, "magnetic_order": "none"}, "notes_on_the_results": {"notes": ["What a shell has below the lowest energy that is counted, as in the 2s bands of N, O and F, is left out, so its count can be short. That limit may run through a band here, so the marks and centres of S 3p may depend on it.", "The remaining notes are on the crystal's structure and ground state.", "Its volume ends 6% smaller than in the measured structure from which it began. The calculation leaves out thermal and zero-point expansion."]}, "run_times": {"this_property": ["Our DFT code, r²SCAN+rVV10 single point with density of states (62 atoms, 48 k-points, 448-point k-mesh for the density of states): 2.3 min on 16 vCPUs (AMD EPYC)."]}}